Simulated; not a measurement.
{"formula": "YCuTe2", "space_group": "P3m1", "property": "phonon spectrum", "method": {"name": "harmonic phonons by finite displacements in r²SCAN+rVV10", "program": "The DFT code for the forces and phonopy 4.13 for the interpolation, with our own scripts for the force constants and sums", "known_error": "In our tests of r²SCAN on insulators without moments, the highest optical frequency at Γ, without any longitudinal shift, was typically 1.3% from the measured one (91 crystals) and the entropy at 298 K 1.2% (62), with nine in ten within about 6 and 4%, but one soft polar mode was 30% too low."}, "notes": ["The force constants are from frozen waves at 4 distinct wavevectors, on a superlattice that is at least 8 Å across.", "The LO–TO splitting is from Born charges and ε∞ found by perturbation theory with r²SCAN.", "The optical frequencies at Γ are without the shift of the longitudinal modes.", "On a superlattice under 10 Å across the displacements may be off by 5% or more, since it has few of the long waves on which they rest.", "The sums over the modes are given whether or not the crystal survives to each temperature, and leave out anharmonicity and thermal expansion.", "An instability between the calculated wavevectors could be missed, as could a weak one to a uniform strain.", "The Debye temperature is that of a Debye spectrum with the same mean frequency, and can lie far from the usual one, which rests on the sound waves.", "The dispersion's lines are in the reciprocal axes of the conventional cell, and run from Γ up to the wave that doubles the primitive cell. A point with * is interpolated, which is least sure for the lowest branches, and can make a real mode imaginary. At ζ = 0 the longitudinal modes have their shift for that direction. On a superlattice under 10 Å across, a low mode with * can be off by half or more, as one was in our test of HfVGe.", "The values leave out spin–orbit coupling.", "The remaining notes are on the crystal's structure and ground state.", "r²SCAN+rVV10 puts Cu's and Ag's filled d levels too high, so such a compound's gap is typically 0.6 to 1.1 eV too narrow, and can close.", "With spin–orbit coupling a gap in r²SCAN+rVV10 is usually too narrow, so it needn't be nearer the real one than the gap without."], "caution": "The crystal's structure or ground state is in some doubt; see the notes after the results.", "structure": {"cell": {"a": 4.323, "c": 6.856}, "sites": [["Y", "1a", 0, 0, 0], ["Cu", "1b", "1/3", "2/3", 0.3732], ["Te", "1b", "1/3", "2/3", 0.7523], ["Te", "1c", "2/3", "1/3", 0.2771]], "relaxed_in": "r²SCAN+rVV10", "starting_structure": "a calculated one from the Open Quantum Materials Database"}, "values": {"has_imaginary_modes": false, "highest_frequency_cm-1": 207, "optical_frequencies_at_gamma_cm-1": [71, 71, 111, 134, 134, 154, 165, 165, 188], "highest_longitudinal_frequency_at_gamma_cm-1": 205, "frequencies_at_zone_boundary_cm-1": {"A": [31, 31, 68, 68, 78, 95, 133, 133, 145, 166, 166, 207], "L": [50, 54, 79, 82, 90, 133, 135, 141, 149, 165, 170, 182], "M": [55, 66, 75, 76, 93, 127, 135, 143, 148, 167, 170, 190]}, "dispersion_cm-1": {"(ζ, 0, 0)": {"ζ = 0": [0, 0, 0, 71, 71, 111, 134, 150, 154, 165, 188, 188], "ζ = 1/8*": [23, 25, 45, 70, 75, 110, 134, 144, 160, 166, 181, 189], "ζ = 1/4*": [44, 45, 70, 75, 86, 109, 134, 138, 164, 168, 171, 189], "ζ = 3/8*": [53, 64, 71, 73, 99, 118, 135, 137, 157, 168, 169, 190], "ζ = 1/2": [55, 66, 75, 76, 93, 127, 135, 143, 148, 167, 170, 190]}, "(ζ, ζ, 0)": {"ζ = 0": [0, 0, 0, 71, 71, 111, 134, 150, 154, 165, 188, 188], "ζ = 1/6*": [42, 62, 69, 76, 91, 109, 134, 139, 166, 167, 170, 187], "ζ = 1/4*": [51, 65, 73, 86, 98, 124, 135, 140, 157, 163, 174, 183], "ζ = 1/3*": [51, 61, 74, 91, 103, 135, 136, 142, 149, 160, 178, 178], "ζ = 1/2": [55, 66, 75, 76, 93, 127, 135, 143, 148, 167, 170, 190]}, "(0, 0, ζ)": {"ζ = 0": [0, 0, 0, 71, 71, 114, 134, 134, 155, 165, 165, 205], "ζ = 1/8*": [11, 11, 24, 70, 70, 113, 134, 134, 153, 165, 165, 205], "ζ = 1/4*": [21, 21, 47, 69, 69, 109, 134, 134, 150, 165, 165, 206], "ζ = 3/8*": [29, 29, 67, 68, 68, 102, 133, 133, 146, 166, 166, 207], "ζ = 1/2": [31, 31, 68, 68, 78, 95, 133, 133, 145, 166, 166, 207]}}, "density_of_states": {"bin_width_cm-1": 20, "percent_of_modes": [0, 2, 11, 19, 9, 6, 17, 11, 19, 6, 0]}, "mean_frequency_cm-1": 118, "mean_frequency_by_element_cm-1": {"Y": 131, "Cu": 119, "Te": 111}, "debye_temperature_of_the_mean_frequency_K": 226, "widest_gap_cm-1": 0, "zero_point_energy_meV_per_atom": 21.9, "vibrational_free_energy_meV_per_atom": {"50 K": 21, "100 K": 15, "200 K": -12, "298 K": -49, "600 K": -210, "1000 K": -482}, "vibrational_entropy_J_per_K_mol_atoms": {"50 K": 6.4, "100 K": 17.2, "200 K": 32.2, "298 K": 41.7, "600 K": 58.9, "1000 K": 71.5}, "isochoric_heat_capacity_J_per_K_mol_atoms": {"50 K": 11.2, "100 K": 19.4, "200 K": 23.3, "298 K": 24.2, "600 K": 24.8, "1000 K": 24.9}, "isochoric_specific_heat_at_298_K_J_per_g_K": 0.237, "mean_on_site_force_constant_N_per_m": {"Y": 100, "Cu": 60, "Te": 109}, "rms_displacement_along_one_axis_at_298_K_Å": {"Y": 0.099, "Cu": 0.123, "Te": 0.096}, "rms_displacement_along_one_axis_at_0_K_Å": {"Y": 0.042, "Cu": 0.052, "Te": 0.038}, "rms_displacement_by_axis_at_298_K_Å": {"Y": {"c": 0.105, "perpendicular to c": 0.096}, "Cu": {"c": 0.125, "perpendicular to c": 0.121}, "Te": {"c": 0.093, "perpendicular to c": 0.098}}}, "ground_state": {"method": "r²SCAN+rVV10", "program": "dft", "energy_above_hull_meV_per_atom": 29, "magnetic_order": "none"}, "notes_on_the_results": {"notes": ["The zone's boundary is listed only where a wave doubles the cell. The softest mode there has 60% of its kinetic energy on Te, 22% on Y and 18% on Cu, and moves the atoms mostly perpendicular to c.", "The spectrum has no gap wider than 6 cm⁻¹.", "The remaining notes are on the crystal's structure and ground state.", "Another structure of this formula, one from the Materials Project in space group P2/m, lies 7 meV per atom below the crystal."]}, "run_times": {"this_property": ["r²SCAN+rVV10 single point (4 atoms, 576 k-points): 15 s on 4 vCPUs (AMD EPYC).", "r²SCAN+rVV10 single point, 28 runs: from 9 s (4 atoms, 576 k-points) to 23 s (8 atoms, 288 k-points) on 16 vCPUs (AMD EPYC), summing to 7.7 min.", "r²SCAN DFPT permittivity and Born charges with their ground state (4 atoms, 196 k-points, 700-point k-mesh for the density and further k-points of its own for the field's response): 65 s on 4 vCPUs (AMD EPYC).", "phonopy, phonon spectrum and thermal properties from given force constants (4 atoms): 1 s on 4 vCPUs (AMD EPYC).", "phonopy, phonon density of states from given force constants (4 atoms): 1 s on 4 vCPUs (AMD EPYC).", "phonopy, phonon dispersion from given force constants (4 atoms): 1 s on 4 vCPUs (AMD EPYC).", "Together these used 2.1 vCPU-hours."]}}